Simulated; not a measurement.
{"formula": "Ba3Sc2PuO9", "space_group": "P-3m1", "property": "band gap", "method": {"name": "HSE06, without phonons or spin–orbit coupling", "program": "dft", "known_error": "We have no test on such magnets, and in our tests on four magnetic dioxides of actinides HSE06 missed the measured gap by 0.3 eV on average."}, "notes": ["The least direct gap is taken within one spin.", "HSE06 with spin–orbit coupling isn't set up here for magnets.", "Spin–orbit coupling, which is left out, splits a partly filled f shell, and may change this gap markedly.", "The remaining notes are on the crystal's structure and ground state.", "A partly filled 5f shell has several states in r²SCAN, and a calculation can end in one that is up to 0.1 eV per atom above the lowest, with another gap and another ranking of the magnetic orders.", "r²SCAN puts the filled 5f levels of plutonium too high and the empty ones too low, so the real gap may be much wider than r²SCAN's, as it was by 1.5 to 2 eV in our tests of three dioxides.", "The ground state's two gaps alone don't show whether spin–orbit coupling has inverted the bands.", "r²SCAN can choose the wrong magnetic order, or give one to a crystal that really has none."], "caution": "Some of these results are doubtful; see the notes after them.", "structure": {"cell": {"a": 5.916, "c": 7.318}, "sites": [["Ba", "1a", 0, 0, 0], ["Ba", "2d", "1/3", "2/3", 0.3177], ["Sc", "2d", "1/3", "2/3", 0.8489], ["Pu", "1b", 0, 0, 0.5], ["O", "3e", 0.5, 0, 0], ["O", "6i", 0.1637, 0.8363, 0.6636]], "relaxed_in": "r²SCAN", "starting_structure": "a calculated one from the Alexandria database"}, "values": {"band_gap_eV": 2.48, "gap_type": "indirect", "valence_top_at": "Γ", "conduction_bottom_at": "L", "least_direct_gap_eV": 2.61, "least_direct_gap_at": "Γ", "band_gap_with_spin_orbit_eV": null}, "ground_state": {"method": "r²SCAN", "program": "dft", "energy_above_hull_meV_per_atom": 0, "band_gap_eV": 0.71, "band_gap_with_spin_orbit_eV": 0.12, "magnetic_order": "ferromagnetic", "kind_of_order_is_decided_in_this_method": false}, "notes_on_the_results": {"notes": ["Both edges belong to the majority spin.", "HSE06's state is the lower of two that were found with the d or f orbitals filled differently, by 30 meV per atom.", "The remaining notes are on the crystal's structure and ground state.", "The ground state's moments on plutonium are the spins alone, without the orbital moments that spin–orbit coupling brings. The real moments on plutonium, and their order, may be quite different, or they may vanish.", "The magnetic order is undecided, since the lowest states are too close to rank with confidence."]}, "run_times": {"this_property": ["HSE06 single point with band energies, 2 runs (15 atoms, 36 k-points, bands at 4 k-points, spin-polarised): 92 s to 5.2 min each on 16 vCPUs.", "PBEsol+U single point, 2 runs (15 atoms, 18 k-points, spin-polarised): 14 to 15 s each on 4 vCPUs (Intel Xeon).", "PBEsol+U search for the lowest filling of the orbitals (15 atoms, 18 k-points, spin-polarised, light settings): 4.5 min on 4 vCPUs (Intel Xeon).", "Together these used 2.1 vCPU-hours."]}}